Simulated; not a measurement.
{"formula": "CsYCdCl6", "space_group": "P312", "property": "effective masses", "method": {"name": "r²SCAN+rVV10 without spin–orbit coupling or phonons, as the bare bands' conductivity masses, averaged over each edge's carriers at 300 K", "program": "The DFT code and BoltzTraP2 26.3.1", "known_error": "We have no test on bands as narrow as its holes', whose masses depend strongly on the functional, and whose real carriers often hop as small polarons, while in our tests the electrons' masses of 12 semiconductors were 8% off HSE06's."}, "notes": ["A carrier's mass is the harmonic mean over directions.", "The distance to the next band is the least at one k-point, among the states within 0.1 eV of the edge.", "The remaining notes are on the crystal's structure and ground state.", "The gap of a halide in r²SCAN+rVV10 is typically 25 to 35% too narrow, by our tests."], "structure": {"cell": {"a": 6.851, "c": 7.595}, "sites": [["Cs", "1a", 0, 0, 0], ["Y", "1d", "1/3", "2/3", 0.5], ["Cd", "1f", "2/3", "1/3", 0.5], ["Cl", "6l", -0.001, 0.3749, 0.2994]], "relaxed_in": "r²SCAN+rVV10", "starting_structure": "a calculated one from the Alexandria database"}, "values": {"electron_mass_mₑ": 0.9, "electron_masses_by_direction_mₑ": {"in the ab plane": 0.74, "along c": 1.6}, "electron_density_of_states_mass_mₑ": 0.87, "effective_density_of_conduction_states_at_300_K_per_cm3": 2e+19, "conduction_bottom_at": "Γ", "distance_to_the_next_conduction_band_eV": 1.0, "hole_mass_mₑ": 11, "hole_masses_by_direction_mₑ": {"in the ab plane": 10, "along c": 14}, "hole_density_of_states_mass_mₑ": 15, "effective_density_of_valence_states_at_300_K_per_cm3": 1.4e+21, "valence_top_at": "Γ", "distance_to_the_next_valence_band_eV": 0.0}, "ground_state": {"method": "r²SCAN+rVV10", "program": "dft", "energy_above_hull_meV_per_atom": 42, "magnetic_order": "none"}, "run_times": {"this_property": ["r²SCAN+rVV10 single point with band energies, 3 runs (9 atoms, 48 k-points): from 23 s (bands at 1 k-point) to 36 s (bands at 33 k-points) on 4 vCPUs (Intel Xeon), summing to 83 s.", "r²SCAN+rVV10 single point with band energies, 3 runs (9 atoms, 48 k-points): from 7 s (bands at 144 k-points) to 41 s (bands at 320 k-points) on 16 vCPUs, summing to 81 s.", "BoltzTraP2, band interpolation and Boltzmann transport (9 atoms, 8 bands, 194 irreducible k-points): 5 s on 4 vCPUs (AMD EPYC).", "Together these used 27 vCPU-minutes."]}}